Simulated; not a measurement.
{"formula": "SiO2", "space_group": "P3_221", "property": "vacancy", "of": {"defect": "Si vacancy", "charge": 0}, "method": {"name": "r²SCAN supercell, relaxed in a fixed cell", "program": "dft", "known_error": "In 25 pure metals the vacancy's energy was 0.3 eV from the measured one on average and up to 1.1 eV off, and five vacancies other than O's in compounds with a gap were 0.2 to 1.1 eV too low; no alloy or metallic compound was checked, and of magnetic compounds only two oxides, whose O vacancies were 0.3 and 0.9 eV too high."}, "notes": ["Only the neutral defect was calculated, though in a crystal with a gap a charged one may cost less.", "The remaining notes are on the crystal's structure and ground state.", "The gap in r²SCAN is typically 20 to 30% too narrow, by our tests."], "values": {"formation_energy_with_its_atom_put_in_its_element_eV": null, "element_as": null, "change_of_net_moment_muB": null}, "structure": {"cell": {"a": 4.923, "c": 5.418}, "sites": [["Si", "3a", 0.4693, 0, "2/3"], ["O", "6c", 0.1448, 0.7315, 0.5483]], "relaxed_in": "r²SCAN", "starting_structure": "a measured one from the Crystallography Open Database"}, "ground_state": {"method": "r²SCAN", "program": "dft", "energy_above_hull_meV_per_atom": 0, "magnetic_order": "none"}, "notes_on_the_results": {"notes": ["Its energy isn't settled. Of the 34 atoms over 5.0 Å away, it moves 2 by more than the 0.5 Å that is allowed. The largest such move is O's 0.65 Å, so the supercell may be too small for it, or the crystal unstable. In a supercell of 81 atoms that repeats every 10.1 Å, the calculation gave 15.04 eV for the vacancy, against Si (space group Fd-3m). A lone vacancy's energy in this crystal may be very different, so nothing here counts as a value. A learned potential (PET-OMat) gave DFT its first guess. Six further starting structures for DFT had a new bond or two between the vacancy's anions. Those gave no clearly lower form."]}, "run_times": {"this_property": ["The learned potential PET-OMat, relaxations of a supercell with a vacancy (80 atoms, 1 defect position): 2.5 min on 16 vCPUs (AMD EPYC).", "r²SCAN relaxation in a fixed cell, 11 runs (2×2×2 k-mesh): from 27 s (80 atoms, 8 steps) to 70 s (80 atoms, 15 steps) on 16 vCPUs, summing to 8.6 min.", "r²SCAN single point, 20 runs (80 atoms): from 13 s (2×2×2 k-mesh) to 84 s (2×2×2 k-mesh, spin-polarised) on 16 vCPUs, summing to 12 min.", "r²SCAN single point, 2 runs (9 atoms): 9 s (72 k-points) and 12 s (243 k-points) on 4 vCPUs (Intel Xeon).", "Together these used 6.1 vCPU-hours.", "Its runs, timed or not, include those on the perfect crystal, but not any shared ones behind its element's energy."]}}